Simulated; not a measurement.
{"material": "amorphous SiO₂/largely crystalline HfO₂ with an oxide layer of 75% Ta and 25% Li", "family": "dipole layers between amorphous silica and largely crystalline hafnia", "design": {"dopant": "Li", "codopant": "Ta", "share": 75}, "added_cations_1e14_per_cm2": {"Li": 1.81, "Ta": 5.44}, "method": "Learned potentials made this structure. NEP89 quenched the two films, and PET-MAD relaxed them, and then, with every mass set to 25 u, melted the middle of the stack at 5000 K, held it at 3200 K for 4.5 ps, cooled it to 1400 K in 9 ps and then to 100 K, and relaxed it. r²SCAN at 500 eV (PAW, Γ point, dipole correction) then relaxed it for up to 12 steps, towards 0.12 eV/Å. Atoms tagged 0 stayed where the potentials put them, and those tagged 2 moved as one body. The undoped stacks' and crystalline oxides' values were calculated beforehand in the DFT code, with the same PAW files. A threshold shift is the vacuum step of a blank, which is the same stack with a layer of HfO₂, less this stack's.", "check_against_measurements": "This method missed its check: for six elements, differences between mean shifts were 0.32 V off, where 0.25 was allowed and predicting no change gives 0.44. That supports a large change's direction, and not its size. The other quantities are unchecked. No measured shift was compared for Li.", "limits": "There is no silicon channel, gate metal or fixed charge, and the layer was put at the interface by hand. The potentials have no explicit long-range electrostatics. PET-MAD's energies favour large dipoles more than r²SCAN's do, so it probably exaggerates differences between layers. The slab's free faces can set its gap. The melt's height is fixed by an assumed volume for each oxide, which the added thickness mostly repeats.", "note": "This is one small glass. Its step scatters from glass to glass by 0.6 to 1.2 V, depending on the layer, so only the mean of many is a prediction. A state's shares are as the DFT code divides it among the atoms, and another division would give other shares.", "zero_of_the_shifts": "The blank only adds HfO₂ to HfO₂, which should shift nothing, yet its vacuum step lies 0.26 ± 0.05 V from that of the stack with no layer, for an unknown cause. So the zero of these shifts is unsure by about that much, and those from the blank were mostly more negative than the measured ones.", "threshold_shift_of_all_cells_V": {"mean": -0.517, "standard_error": 0.08, "cells": 126, "mean_from_the_stack_with_no_layer": -0.257}, "r2SCAN": {"vacuum_step_hafnia_less_silica_eV": -1.323, "slab_gap_eV": 3.653, "highest_filled_state_shares": {"Si": 0.0, "O": 0.94, "Hf": 0.05, "Ta": 0.01, "Li": 0.0}, "lowest_empty_state_shares": {"Si": 0.01, "O": 0.34, "Hf": 0.03, "Ta": 0.61, "Li": 0.01}, "threshold_shift_V": -0.456, "largest_force_left_eV_per_angstrom": 0.117, "dopants": {"Li": {"effective_coordination_number": 3.25, "oxygen_bond_angstrom": 1.902, "share_of_its_oxygens_on_Si": 0.71, "share_of_its_oxygens_on_Hf": 0.29}, "Ta": {"effective_coordination_number": 5.12, "oxygen_bond_angstrom": 1.949, "share_of_its_oxygens_on_Si": 0.36, "share_of_its_oxygens_on_Hf": 0.54}}, "Si_O_Si_bridges": 43, "oxygens_on_one_Si": 11, "O_O_bonds": 0}, "structure_from_the_learned_potentials": {"cell_angstrom": [10.5, 10.5, 29.0], "elements": "Si O O Si O O O O O O O O O O Si O O O O Si O Si O Si O O O Si O O Si O Si Si O O O O O Si O O Si Si Si Si Si O O O O O O Si Si O O O Si Si Si Si O O O O O O Si Si O O O O O Hf O O Hf Hf O O O Hf Hf O Hf O Hf O O Hf O O O O O O O O O O Hf Hf O Hf O Hf Hf Hf O O Hf O O O O O O O O Hf O O O O O O Hf O O Hf O Hf Hf O Hf O Hf Hf Hf O O O Ta O O O O O O O Ta O O O Ta Li Ta O O O O Li Ta O Ta O", "tags": "011000001100101101111111010100100110011011101011111001101100001100000110122221121212221222111222221221211121111121112211121121211222111122212122111111111111111111111111", "positions_angstrom": [[5.218, 5.362, 7.995], [1.783, 7.972, 14.657], [6.739, 3.3, 10.095], [4.324, 3.213, 6.106], [1.137, 1.319, 5.922], [6.629, 0.207, 6.124], [0.399, 10.289, 8.076], [4.559, 6.758, 7.436], [1.441, 9.586, 12.577], [2.746, 10.463, 14.921], [2.836, 3.386, 5.464], [2.194, 7.564, 6.652], [0.852, 8.912, 10.173], [7.838, 1.337, 8.242], [2.002, 2.011, 9.316], [8.428, 6.042, 9.819], [4.456, 1.588, 6.235], [8.885, 9.36, 9.459], [6.569, 5.778, 11.566], [0.901, 5.602, 11.778], [5.199, 5.405, 9.56], [3.973, 10.186, 9.206], [2.905, 0.811, 8.828], [7.996, 2.02, 15.334], [0.028, 6.51, 5.503], [0.316, 5.318, 10.242], [10.154, 7.907, 7.657], [0.67, 10.174, 11.225], [5.563, 3.87, 5.23], [4.366, 4.037, 7.528], [7.956, 6.581, 11.297], [4.326, 9.26, 6.283], [7.028, 4.199, 5.932], [9.53, 5.018, 9.198], [9.644, 10.152, 11.849], [3.38, 8.829, 8.648], [7.637, 2.713, 6.14], [4.32, 9.864, 10.73], [4.683, 1.52, 11.952], [1.472, 2.885, 6.2], [4.04, 7.096, 13.624], [6.776, 10.239, 11.604], [5.224, 10.482, 11.925], [0.607, 7.782, 6.334], [0.719, 8.337, 13.423], [0.201, 0.11, 6.455], [8.258, 9.803, 10.937], [8.595, 2.87, 13.966], [2.929, 3.208, 13.134], [8.707, 2.753, 16.606], [4.864, 9.751, 13.328], [1.792, 2.91, 7.792], [9.182, 0.542, 6.143], [5.92, 4.57, 10.723], [7.998, 2.306, 9.566], [9.522, 5.233, 7.553], [8.354, 1.235, 10.684], [2.852, 2.891, 10.398], [10.381, 8.952, 8.889], [7.81, 1.194, 6.64], [5.103, 0.162, 6.676], [3.623, 8.076, 7.222], [9.184, 3.43, 9.367], [0.308, 4.484, 12.9], [5.194, 0.178, 8.284], [0.514, 9.245, 5.619], [6.644, 5.122, 7.227], [0.252, 3.848, 5.727], [9.777, 5.136, 5.966], [3.715, 2.808, 11.802], [2.493, 5.527, 11.876], [8.309, 4.967, 5.244], [9.858, 8.708, 14.221], [5.531, 8.449, 21.945], [5.532, 5.73, 21.761], [2.035, 6.984, 23.343], [2.034, 5.731, 21.761], [4.334, 8.519, 16.131], [9.357, 5.974, 19.784], [5.529, 1.729, 23.334], [7.43, 9.601, 20.088], [3.78, 0.436, 23.699], [3.592, 9.593, 20.033], [7.28, 9.567, 22.231], [0.282, 4.322, 22.248], [2.029, 3.204, 21.952], [3.841, 8.69, 18.176], [7.278, 2.876, 23.768], [9.028, 1.729, 23.337], [9.031, 3.207, 21.956], [0.527, 7.088, 12.413], [5.09, 3.542, 16.361], [8.444, 0.456, 15.169], [7.28, 8.131, 23.765], [2.025, 0.48, 21.748], [9.035, 5.735, 21.767], [9.028, 0.482, 21.748], [2.033, 8.451, 21.945], [8.066, 6.993, 18.636], [0.279, 2.876, 23.77], [5.53, 0.478, 21.747], [5.511, 10.072, 18.175], [3.781, 4.319, 22.241], [2.174, 0.626, 19.622], [0.35, 4.503, 20.123], [5.419, 5.439, 19.098], [3.783, 8.132, 23.764], [1.906, 5.704, 19.537], [7.717, 3.267, 18.536], [0.145, 3.253, 17.421], [10.102, 7.416, 16.638], [3.74, 4.935, 20.091], [5.532, 6.983, 23.344], [2.277, 5.306, 14.858], [5.388, 7.434, 18.803], [1.456, 1.898, 18.146], [7.278, 0.434, 23.704], [3.784, 5.688, 23.716], [0.436, 7.065, 19.744], [8.642, 9.984, 17.823], [1.391, 4.884, 17.666], [3.782, 9.567, 22.227], [7.279, 4.619, 20.004], [9.277, 4.851, 18.043], [7.282, 5.688, 23.721], [5.8, 2.666, 18.222], [9.032, 8.454, 21.953], [0.326, 10.206, 20.054], [9.019, 0.469, 19.63], [5.532, 3.203, 21.949], [0.289, 5.688, 23.724], [2.028, 1.729, 23.336], [9.534, 2.286, 18.897], [5.467, 1.051, 19.595], [7.056, 8.722, 18.301], [6.889, 4.951, 17.323], [0.283, 9.569, 22.229], [0.276, 0.434, 23.704], [9.034, 6.986, 23.349], [1.363, 6.42, 16.329], [7.281, 4.321, 22.246], [3.576, 2.244, 16.296], [3.779, 2.877, 23.765], [0.286, 8.132, 23.763], [2.128, 1.08, 16.324], [0.404, 10.262, 16.336], [2.463, 7.193, 17.924], [1.026, 1.117, 10.488], [4.361, 4.984, 17.541], [6.448, 2.279, 15.472], [7.676, 8.008, 16.375], [2.665, 10.285, 17.751], [3.674, 8.82, 14.472], [0.866, 2.421, 15.697], [4.942, 4.553, 14.619], [7.782, 5.639, 14.935], [9.369, 9.415, 15.964], [8.849, 1.422, 12.475], [3.599, 5.244, 13.539], [4.782, 4.074, 11.775], [3.716, 1.824, 19.914], [10.128, 5.128, 15.591], [8.784, 5.83, 12.493], [1.482, 3.472, 14.225], [9.158, 4.718, 13.95], [7.348, 1.739, 19.906], [8.374, 6.158, 16.674], [7.995, 8.157, 11.431]]}, "structure_after_r2SCAN": {"cell_angstrom": [10.5, 10.5, 29.0], "elements": "Si O O Si O O O O O O O O O O Si O O O O Si O Si O Si O O O Si O O Si O Si Si O O O O O Si O O Si Si Si Si Si O O O O O O Si Si O O O Si Si Si Si O O O O O O Si Si O O O O O Hf O O Hf Hf O O O Hf Hf O Hf O Hf O O Hf O O O O O O O O O O Hf Hf O Hf O Hf Hf Hf O O Hf O O O O O O O O Hf O O O O O O Hf O O Hf O Hf Hf O Hf O Hf Hf Hf O O O Ta O O O O O O O Ta O O O Ta Li Ta O O O O Li Ta O Ta O", "tags": "011000001100101101111111010100100110011011101011111001101100001100000110122221121212221222111222221221211121111121112211121121211222111122212122111111111111111111111111", "positions_angstrom": [[5.218, 5.362, 7.995], [2.055, 8.006, 14.46], [6.85, 3.338, 10.01], [4.324, 3.213, 6.106], [1.137, 1.319, 5.922], [6.629, 0.207, 6.124], [0.399, 10.289, 8.076], [4.559, 6.758, 7.436], [1.6, 9.642, 12.446], [3.055, 10.48, 14.62], [2.836, 3.386, 5.464], [2.194, 7.564, 6.652], [0.899, 8.919, 10.124], [7.838, 1.337, 8.242], [2.064, 2.018, 9.25], [8.544, 6.092, 9.777], [4.456, 1.588, 6.235], [8.894, 9.363, 9.401], [6.762, 5.77, 11.57], [1.145, 5.6, 11.569], [5.331, 5.476, 9.553], [3.929, 10.215, 9.152], [2.854, 0.785, 8.659], [8.272, 2.022, 15.044], [0.028, 6.51, 5.503], [0.48, 5.354, 10.071], [10.154, 7.907, 7.657], [0.768, 10.207, 11.14], [5.563, 3.87, 5.23], [4.366, 4.037, 7.528], [8.108, 6.64, 11.261], [4.326, 9.26, 6.283], [7.028, 4.199, 5.932], [9.619, 5.033, 9.167], [9.75, 10.18, 11.77], [3.38, 8.829, 8.648], [7.637, 2.713, 6.14], [4.171, 10.0, 10.712], [4.928, 1.575, 11.864], [1.472, 2.885, 6.2], [4.249, 7.13, 13.291], [6.755, 10.192, 11.125], [5.324, 10.516, 11.728], [0.607, 7.782, 6.334], [0.974, 8.325, 13.234], [0.201, 0.11, 6.455], [8.339, 9.841, 10.867], [8.887, 2.846, 13.688], [3.123, 3.204, 13.008], [8.999, 2.756, 16.307], [5.191, 9.743, 13.136], [1.792, 2.91, 7.792], [9.182, 0.542, 6.143], [6.096, 4.616, 10.665], [8.092, 2.322, 9.535], [9.522, 5.233, 7.553], [8.467, 1.279, 10.673], [3.038, 2.823, 10.286], [10.381, 8.952, 8.889], [7.81, 1.194, 6.64], [5.103, 0.162, 6.676], [3.623, 8.076, 7.222], [9.294, 3.44, 9.369], [0.54, 4.462, 12.645], [5.194, 0.178, 8.284], [0.514, 9.245, 5.619], [6.644, 5.122, 7.227], [0.252, 3.848, 5.727], [9.777, 5.136, 5.966], [3.899, 2.802, 11.683], [2.731, 5.472, 11.607], [8.309, 4.967, 5.244], [10.079, 8.613, 13.992], [5.89, 8.476, 21.601], [5.891, 5.757, 21.416], [2.393, 7.012, 22.998], [2.392, 5.758, 21.416], [4.672, 8.481, 15.846], [9.716, 5.989, 19.454], [5.888, 1.756, 22.99], [7.758, 9.621, 19.761], [4.138, 0.463, 23.354], [3.954, 9.632, 19.699], [7.639, 9.594, 21.887], [0.64, 4.349, 21.904], [2.387, 3.231, 21.608], [4.163, 8.714, 17.859], [7.637, 2.903, 23.424], [9.387, 1.756, 22.992], [9.39, 3.234, 21.611], [0.849, 7.084, 12.223], [5.373, 3.564, 16.082], [8.707, 0.453, 14.888], [7.639, 8.158, 23.42], [2.383, 0.508, 21.403], [9.394, 5.762, 21.423], [9.387, 0.509, 21.404], [2.392, 8.478, 21.6], [8.354, 6.99, 18.362], [0.638, 2.903, 23.426], [5.888, 0.505, 21.402], [5.842, 10.086, 17.827], [4.14, 4.346, 21.897], [2.512, 0.651, 19.284], [0.704, 4.514, 19.778], [5.778, 5.471, 18.797], [4.142, 8.16, 23.419], [2.274, 5.701, 19.194], [8.038, 3.271, 18.23], [0.461, 3.27, 17.122], [10.382, 7.437, 16.408], [4.095, 4.938, 19.782], [5.891, 7.01, 22.999], [2.516, 5.354, 14.588], [5.696, 7.463, 18.492], [1.779, 1.92, 17.829], [7.637, 0.462, 23.359], [4.143, 5.715, 23.371], [0.791, 7.066, 19.41], [8.966, 9.978, 17.525], [1.705, 4.898, 17.342], [4.141, 9.594, 21.883], [7.631, 4.625, 19.699], [9.591, 4.863, 17.72], [7.641, 5.715, 23.377], [6.13, 2.668, 17.902], [9.391, 8.481, 21.609], [0.671, 10.227, 19.712], [9.361, 0.487, 19.303], [5.89, 3.23, 21.605], [0.648, 5.716, 23.38], [2.387, 1.756, 22.991], [9.867, 2.299, 18.586], [5.8, 1.051, 19.259], [7.362, 8.729, 18.001], [7.185, 4.97, 17.068], [0.642, 9.596, 21.885], [0.635, 0.461, 23.36], [9.393, 7.013, 23.005], [1.656, 6.474, 16.067], [7.64, 4.348, 21.902], [3.874, 2.268, 15.995], [4.138, 2.904, 23.42], [0.645, 8.159, 23.419], [2.428, 1.107, 16.003], [0.7, 10.288, 15.99], [2.796, 7.21, 17.632], [1.095, 1.17, 10.434], [4.669, 5.004, 17.274], [6.728, 2.315, 15.163], [7.959, 8.015, 16.089], [2.975, 10.294, 17.416], [3.96, 8.815, 14.223], [1.148, 2.44, 15.398], [5.207, 4.638, 14.378], [8.018, 5.584, 14.706], [9.654, 9.436, 15.689], [9.316, 1.547, 12.281], [3.853, 5.269, 13.283], [4.948, 4.084, 11.673], [4.058, 1.841, 19.557], [10.404, 5.18, 15.302], [9.068, 5.913, 12.345], [1.692, 3.573, 14.004], [9.416, 4.706, 13.721], [7.685, 1.737, 19.573], [8.663, 6.183, 16.394], [8.123, 8.208, 11.453]]}, "run_times": ["melt and quench of 2 cells with the learned potential PET-MAD, 64 runs (168 atoms): 2,199 to 11,601 s each on 4 vCPUs (AMD EPYC, Intel Xeon).", "r²SCAN relaxation, 127 runs (168 atoms): 124 to 690 s each on 16 vCPUs (AMD EPYC, Intel Xeon).", "HSE06 single point, 4 runs (168 atoms): 436 to 1,161 s each on 16 vCPUs (AMD EPYC, Intel Xeon)."]}